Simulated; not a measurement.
{"formula": "LaMg5", "space_group": "Cmmm", "property": "electric field gradients and quadrupole couplings", "method": {"name": "r²SCAN", "program": "dft", "known_error": "In our tests on 74 crystals, 83 quadrupole couplings of various elements lay typically 10% from the measured ones, and within 25% four times in five, though small ones can be far off."}, "notes": ["The gradients are for atoms at rest. Vzz is the tensor's principal value of largest size. A coupling is the size of eQVzz/h, for the isotope's tabulated quadrupole moment Q (Stone, IAEA, INDC(NDS)-0833, 2021). A site's number counts its element's sites in the structure's order."], "caution": "Some of these results are doubtful; see the notes after them.", "values": {"sites": {"La": {"Vzz_1e21_V_per_m2": 3.52, "asymmetry": 0.77, "Vzz_axis": "along b", "isotope": "139La", "quadrupole_coupling_size_MHz": 17.5, "highest_NQR_line_MHz": 3.52}, "Mg1": {"Vzz_1e21_V_per_m2": 0.66, "asymmetry": 0.24, "isotope": "25Mg", "quadrupole_coupling_size_MHz": 3.2, "highest_NQR_line_MHz": 0.948}, "Mg2": {"Vzz_1e21_V_per_m2": -0.48, "asymmetry": 0.77, "isotope": "25Mg", "quadrupole_coupling_size_MHz": 2.32, "highest_NQR_line_MHz": 0.637}, "Mg3": {"Vzz_1e21_V_per_m2": 0.55, "asymmetry": 0.15, "isotope": "25Mg", "quadrupole_coupling_size_MHz": 2.67, "highest_NQR_line_MHz": 0.797}}}, "structure": {"cell": {"a": 5.102, "b": 12.003, "c": 5.065}, "sites": [["La", "2a", 0, 0, 0], ["Mg", "2c", 0.5, 0, 0.5], ["Mg", "4i", 0, 0.3196, 0], ["Mg", "4j", 0, 0.1771, 0.5]], "relaxed_in": "r²SCAN", "starting_structure": "a calculated one from the Alexandria database"}, "ground_state": {"method": "r²SCAN", "program": "dft", "energy_above_hull_meV_per_atom": 81, "magnetic_order": "none"}, "notes_on_the_results": {"notes": ["At Mg1, Mg2 and Mg3, a coarser mesh of k-points may change the gradient by up to a quarter, or by 0.04 × 10²¹ V/m² where it is small.", "The remaining notes are on the crystal's structure and ground state.", "Another structure of this formula, one built by analogy in space group P6/mmm, lies 45 meV per atom below the crystal."]}, "run_times": {"this_property": ["r²SCAN single point with electric field gradients, 2 runs (6 atoms): 8 s (1,280 k-points) and 12 s (2,560 k-points) on 16 vCPUs (Intel Xeon)."]}}